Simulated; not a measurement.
{"formula": "Pb2Br3Cl", "space_group": "P3m1", "property": "relaxed structure and formation energy", "method": {"name": "r²SCAN+rVV10", "program": "dft", "known_error": "On layered crystals in our tests, it missed measured formation enthalpies by 0.08 eV per atom and volumes by 1.9% on average. Its competing phases and elements may have used any of our builds. Put on one zero, their energies agreed within 0.13 meV per atom in nine of ten, but about one magnetic run in fifty ended in another state."}, "notes": ["The values with spin–orbit coupling rest on a further run, with no atom moved. All the others leave it out. In our tests on four compounds of Pb, formation energies lay 0.12 eV per atom below measured enthalpies on average without the coupling, and 0.03 below with it.", "The hull is built from a list of measured and predicted phases of these elements, in the same method. Most of those were relaxed by a learned potential and then loosely by DFT, which in a few left the potential's cell as it was.", "Without spin–orbit coupling, which lowers free atoms of Tl, Pb, Bi and Po, the cohesive energy is too high.", "A label such as Pb1 counts that element's sites, in the structure's order.", "The formation energy is relative to fcc Pb, solid Br₂ and Cl₂ molecules.", "Without spin–orbit coupling, the gap in r²SCAN+rVV10 of a halide of Tl or Pb is typically about 10% too narrow.", "With spin–orbit coupling a gap in r²SCAN+rVV10 is usually too narrow, so it needn't be nearer the real one than the gap without."], "caution": "Some of these results are doubtful; see the notes after them.", "values": {"formation_energy_eV_per_atom": -1.102, "energy_above_hull_meV_per_atom": 64, "cohesive_energy_eV_per_atom": 3.1, "band_gap_eV": 2.86, "gap_is_direct": false, "least_direct_gap_eV": 2.92, "density_g_per_cm3": 5.62, "volume_Å3_per_atom": 33.96, "magnetic_order": "none", "formation_energy_with_spin_orbit_eV_per_atom": -1.005, "band_gap_with_spin_orbit_eV": 2.35, "least_direct_gap_with_spin_orbit_eV": 2.39, "dimensions_of_bonding": 2, "is_polar": true, "nearest_neighbours_Å": {"Pb–Cl": 2.91, "Pb–Br": 3.04}, "neighbours": {"Pb1 and Pb2": "3 Cl at 2.91 Å and 3 Br at 3.04 Å [PbCl₃Br₃ octahedron, angles 85 to 98°]", "Pb3 and Pb4": "6 Br at 3.04 Å [PbBr₆ octahedron]", "Br1, Br2, Br3, Br4, Br5 and Br6": "3 Pb at 3.04 Å", "Cl1 and Cl2": "3 Pb at 2.91 Å"}, "lowest_mixture_of_other_formulas": [{"formula": "PbBr2", "space_group": "Pnma", "share_of_atoms": 0.5, "formation_energy_eV_per_atom": -1.055, "structure_is_from": "the Materials Project"}, {"formula": "PbBrCl", "space_group": "Pnma", "share_of_atoms": 0.5, "formation_energy_eV_per_atom": -1.278, "structure_is_from": "the Materials Project"}], "energy_above_that_mixture_meV_per_atom": 64}, "structure": {"cell": {"a": 4.392, "c": 24.395}, "sites": [["Pb", "1a", 0, 0, 0], ["Pb", "1a", 0, 0, 0.226], ["Pb", "1b", "1/3", "2/3", 0.4839], ["Pb", "1b", "1/3", "2/3", 0.7421], ["Br", "1a", 0, 0, 0.4152], ["Br", "1a", 0, 0, 0.6733], ["Br", "1b", "1/3", "2/3", 0.9311], ["Br", "1c", "2/3", "1/3", 0.2948], ["Br", "1c", "2/3", "1/3", 0.5527], ["Br", "1c", "2/3", "1/3", 0.8107], ["Cl", "1b", "1/3", "2/3", 0.1671], ["Cl", "1c", "2/3", "1/3", 0.0588]], "relaxed_in": "r²SCAN+rVV10", "before_relaxation": {"source": "a calculated one from the Open Quantum Materials Database", "space_group": "P3m1", "cell": {"a": 4.468, "c": 26.52}, "sites": [["Pb", "1a", 0, 0, 0], ["Pb", "1a", 0, 0, 0.248], ["Pb", "1b", "1/3", "2/3", 0.4991], ["Pb", "1b", "1/3", "2/3", 0.7488], ["Br", "1a", 0, 0, 0.4362], ["Br", "1a", 0, 0, 0.6857], ["Br", "1b", "1/3", "2/3", 0.9365], ["Br", "1c", "2/3", "1/3", 0.3115], ["Br", "1c", "2/3", "1/3", 0.5622], ["Br", "1c", "2/3", "1/3", 0.8116], ["Cl", "1b", "1/3", "2/3", 0.194], ["Cl", "1c", "2/3", "1/3", 0.054]]}}, "notes_on_the_results": {"notes": ["DFT reaches this structure both by itself and after a learned potential has taken the relaxation's first steps. No distortion of lower symmetry was looked for, except any that an order of spins or orbitals brings, so the crystal may be unstable against one.", "The crystal's relaxation moved far from the starting structure.", "Through their 3 Br and 3 Cl, Pb1 and Pb2 each share edges with 6 Pb. Through their 6 Br, Pb3 and Pb4 each share edges with 6 Pb.", "The strongest bonds, judged by their lengths, form layers, and the shortest contact between those is Cl–Cl at 3.66 Å.", "Another structure of this formula, one from OQMD in space group C2/m, lies 27 meV per atom below the crystal. That structure has a formation energy of −1.129 eV per atom and 33.4 Å³ per atom, and is listed with 12 atoms in its primitive cell. On its own mesh of k-points, that structure's gap is 3.4 eV in r²SCAN+rVV10.", "No moments survive from a start with parallel spins.", "The band gap is indirect, from K to Γ. The least direct gap lies at Γ."]}, "run_times": {"relaxation_and_ground_state": ["The learned potential PET-MAD, first guess at the structure, which DFT may not use (12 atoms): 17 s on 4 vCPUs (AMD EPYC).", "r²SCAN+rVV10 single point, 3 runs (12 atoms, 25 k-points): from 11 s to 26 s (spin-polarised) on 4 vCPUs (Intel Xeon), summing to 62 s.", "r²SCAN+rVV10 relaxation, 3 runs (12 atoms, 25 k-points): from 16 s (4 steps) to 24 s (6 steps) on 4 vCPUs (Intel Xeon), summing to 64 s.", "r²SCAN+rVV10 relaxation (12 atoms, 144 k-points, 2 steps): 5 s on 16 vCPUs (AMD EPYC).", "r²SCAN+rVV10 single point with band energies, 2 runs (12 atoms, 27 k-points): 7 s (bands at 51 k-points) and 11 s (bands at 28 k-points) on 16 vCPUs.", "r²SCAN+rVV10 single point with band energies (12 atoms, 27 k-points, bands at 6 k-points): 17 s on 4 vCPUs (Intel Xeon).", "r²SCAN+rVV10+SOC single point with band energies, 2 runs (12 atoms, 25 k-points): 6 s (with a search for the band edges over many further k-points) and 15 s (bands at 10 k-points) on 16 vCPUs.", "Together these used 22 vCPU-minutes."]}}